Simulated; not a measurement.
{"formula": "Ba3FeUSe6", "space_group": "R-3c", "property": "Bader charges", "method": {"name": "r²SCAN+rVV10, with Bader's analysis of the density", "program": "our DFT code", "known_error": "In our tests on over 100 crystals, our DFT code's and VASP's mean charges of an element differed by 0.01 e in the median, and by about 0.3 e at most, in perchlorates, where our DFT code's match a calculation with all the electrons."}, "notes": ["A Bader charge is not an oxidation state: in a salt it's usually smaller, and in an alloy it also counts how the atoms share the space.", "Our own script averages the atoms' charges, and gives any maximum of the density on a bond between two like atoms of a non-metal or metalloid to those atoms.", "The values leave out spin–orbit coupling.", "The remaining notes are on the crystal's structure and ground state.", "A partly filled 5f shell has several states in r²SCAN, and a calculation can end in one that is up to 0.1 eV per atom above the lowest, with another gap and another ranking of the magnetic orders.", "The ground state's moments on uranium are the spins alone, without the orbital moments that spin–orbit coupling brings. The real moments on uranium, and their order, may be quite different, or they may vanish.", "r²SCAN puts the filled 5f levels of uranium too high and the empty ones too low, so the real gap may be much wider than r²SCAN's.", "r²SCAN+rVV10 can choose the wrong magnetic order, or give one to a crystal that really has none."], "caution": "The crystal's structure or ground state is in some doubt; see the notes after the results.", "structure": {"cell": {"a": 12.524, "c": 13.899}, "sites": [["Ba", "18e", 0.3818, 0, 0.25], ["Fe", "6b", 0, 0, 0], ["U", "6a", 0, 0, 0.25], ["Se", "36f", 0.028, 0.1825, 0.3851]], "relaxed_in": "r²SCAN+rVV10", "starting_structure": "a calculated one from the Materials Project"}, "values": {"mean_charges_e": {"Ba": 1.45, "Fe": 1.01, "U": 1.9, "Se": -1.21}, "mean_basin_volumes_Å3": {"Ba": 26.9, "Fe": 12.0, "U": 22.3, "Se": 33.3}}, "ground_state": {"method": "r²SCAN+rVV10", "program": "our DFT code", "energy_above_hull_meV_per_atom": 0, "magnetic_order": "antiferromagnetic"}, "notes_on_the_results": {"notes": ["The remaining notes are on the crystal's structure and ground state.", "In its magnetic order, a distortion shifts atoms by up to 0.03 Å, which is averaged out in the structure that is given.", "The ground state's band edges weren't searched for again with spin–orbit coupling, so its gap with that may be too wide."]}, "run_times": {"this_property": ["Our DFT code, r²SCAN+rVV10 single point with Bader charges (44 atoms, 45 k-points, spin-polarised): 4.2 min on 16 vCPUs (AMD EPYC)."]}}